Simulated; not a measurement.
{"formula": "HfCoRhSn", "space_group": "F-43m", "property": "Bader charges", "method": {"name": "r²SCAN, with Bader's analysis of the density", "program": "our DFT code", "known_error": "In our tests on over 100 crystals, our DFT code's and VASP's mean charges of an element differed by 0.01 e in the median, and by about 0.3 e at most, in perchlorates, where our DFT code's match a calculation with all the electrons."}, "notes": ["A Bader charge is not an oxidation state: in a salt it's usually smaller, and in an alloy it also counts how the atoms share the space.", "Our own script averages the atoms' charges, and gives any maximum of the density on a bond between two like atoms of a non-metal or metalloid to those atoms.", "Electrons between the atoms, as in an electride, count as an atom's unless the density has a maximum there.", "The values leave out spin–orbit coupling.", "The remaining notes are on the crystal's structure and ground state.", "r²SCAN puts the magnetic metals Cr, Fe and Co too low in energy beside many of their compounds, so one that has been made can seem unstable, most of all where that element is among its competing phases.", "r²SCAN can give a metal moments that are too large, or that the real one lacks, and can choose the wrong order."], "values": {"mean_charges_e": {"Hf": 1.59, "Co": -0.34, "Rh": -1.33, "Sn": 0.08}, "mean_basin_volumes_Å3": {"Hf": 13.1, "Co": 14.0, "Rh": 19.6, "Sn": 18.1}}, "structure": {"cell": {"a": 6.374}, "sites": [["Hf", "4a", 0, 0, 0], ["Co", "4c", 0.25, 0.25, 0.25], ["Rh", "4d", 0.75, 0.75, 0.75], ["Sn", "4b", 0.5, 0.5, 0.5]], "relaxed_in": "r²SCAN", "starting_structure": "a calculated one from the Alexandria database"}, "ground_state": {"method": "r²SCAN", "program": "our DFT code", "energy_above_hull_meV_per_atom": 4, "magnetic_order": "ferromagnetic"}, "run_times": {"this_property": ["Our DFT code, r²SCAN single point with Bader charges (4 atoms, 16×16×16 k-mesh, spin-polarised): 79 s on 4 vCPUs (AMD EPYC)."]}}